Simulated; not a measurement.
{"material": "A free film of cubic (fluorite, Fm-3m) CeO2 with (100) faces, 6 layers of cations thick, at its crystal's own lattice, with 1 × (O replaced by NH) on each face of the cell", "series": ["A free film of cubic (fluorite, Fm-3m) CeO2 with (100) faces, 6 layers of cations thick, at its crystal's own lattice, with both faces ended alike. What changes is the ending."], "method": "Plane-wave PAW DFT in VASP 6.6.1, with static nuclei and a 600 eV cutoff, on a neutral periodic film of Ce12O22N2H2 with 14 Å of vacuum and a dipole correction. It was cut from the crystal's r²SCAN+rVV10 structure (indexed on a cell of 5.427, 5.427 and 5.427 Å at 90.0°, 90.0° and 90.0°), with a face of 5.427 × 5.427 Å at 90.0°. Energies are on a 2×2 k-mesh that is shifted off Γ. Levels are on a 2×2 one with Γ, which can miss a band's edge, and so are HSE06's energies, as differences from r²SCAN+rVV10's. One-shot HSE06 is HSE06's energy and levels on r²SCAN+rVV10's orbitals, without self-consistency. There is no vibrational energy, substrate or electrode. The learned potential PET-MAD, with an electrostatic term of ours, relaxed 429 arrangements of a face on 1 cut of the crystal, with the inside held, and then 48 whole films. With its steps, r²SCAN+rVV10 relaxed 4 structures, and this is the lowest that keeps the phase. The others ended +0.04, +0.04 and +0.04 eV from it. No larger cell was searched, and no other phase unless the film fell into it. Every atom was free, with no symmetry. The other functionals' values are single points on that structure and on its crystal's. By our own marks, a film keeps its phase if at most a twentieth of its middle layers' bonds break, as few are new, and as vectors they lie within 0.35 Å of the crystal's on average. A bond that moves by over 1.2 Å counts as broken.", "known_errors": ["We have no measured energy for this sort of ending.", "The crystals' ionisation energies in HSE06, one-shot or self-consistent, against 9 from photoemission on oxides and GaN: 7% off on average (our mark is 10%), and 3 are too large in size; the changes between them are 71% off (mark 50%), and 24 of 27 go the right way. This missed our marks.", "A search with twice the effort, from another seed, found a lower form, by over 0.02 J/m², in 3 of 34 films with an ending or moved ions that keep their phase. The largest gain was 0.09 J/m², or 8% of their mean surface energy.", "The records give the forms so found, but a film with no such start may have missed as much.", "With hydrogen on the faces, the levels depend on which of several nearly tied arrangements is lowest. In 33 of our first 94 watered films with several forms, those within 0.1 eV of each other differed by over 0.5 eV in the vacuum's step, and by up to 1.9 eV, or 30% of an ionisation energy.", "In PBEsol, Quantum ESPRESSO's energies for each area differ from VASP's by 1.1% on average, in 82 of our bare films.", "On average over the 20 of our bare CeO2 films that had both, one-shot HSE06 differs from self-consistent HSE06 by 1.1% in the energy for each area, -0.05 eV (-0.7%) in the ionisation energy and +1.02 eV (+32.1%) in the gap."], "thickness_at_the_crystal's_density_nm": 1.63, "r²SCAN+rVV10_phase": "Of the 48 bonds that its middle has as cut, it has broken 0, and it has made 0 new. As vectors they lie 0.08 Å from the crystal's. The coordination there is 7.9. So it keeps its phase.", "energies": {"about": "The film's energy over that of its crystal and the gases, for the area of its two faces, so it's their mean. The cell takes up 2 NH3 and gives off 2 H2O, as free molecules at 0 K.", "surface_energy_J_per_m2": {"r²SCAN+rVV10": 2.569, "r²SCAN": 2.345, "PBEsol": 2.274, "LDA": 2.529, "one-shot HSE06": 2.172, "HSE06": 2.196, "spread_as_percent_of_the_main_value": 15}, "the_compound's_usual_phase": "cubic (fluorite, Fm-3m)", "the_film's_energy_over_that_phase's_crystal_and_the_gases_meV_per_cation": {"r²SCAN+rVV10": 786.9, "r²SCAN": 718.6, "PBEsol": 696.8, "LDA": 774.7, "one-shot HSE06": 665.4, "HSE06": 672.7}, "coverage": "3.40 × (O replaced by NH) per nm²", "energy_of_the_change_from_the_bare_film_eV": {"for": "each (O replaced by NH)", "r²SCAN+rVV10": 1.194, "r²SCAN": 1.235, "PBEsol": 1.169, "LDA": 1.132, "one-shot HSE06": 1.217, "HSE06": 1.219, "methods_agree_on_the_sign": "yes"}}, "r²SCAN+rVV10_stress": {"about": "The film's stress beyond its crystal's, as the mean of its two faces. It's positive where a face would shrink, and x is along the cell's first axis.", "surface_stress_N_per_m": {"xx": 1.02, "yy": 1.02, "xy": 3.43}}, "levels_eV": {"the_top's_vacuum_over_the_bottom's": {"r²SCAN+rVV10": 0.0, "r²SCAN": 0.0, "PBEsol": 0.0, "LDA": 0.0, "HSE06": 0.0}, "about_the_edges": "Against the vacuum beside each face. The film's own edges are its last filled and first empty levels, wherever in the film they lie. The crystal's edges are those of the bulk, placed by the mean potential at the middle layers' cations, so they leave out surface states and confinement.", "the_film's_own_edges": {"r²SCAN+rVV10": {"top": {"ionisation_energy": 5.71, "electron_affinity": 4.62}, "bottom": {"ionisation_energy": 5.71, "electron_affinity": 4.62}, "gap": 1.09}, "one-shot HSE06": {"top": {"ionisation_energy": 6.04, "electron_affinity": 2.91}, "bottom": {"ionisation_energy": 6.04, "electron_affinity": 2.91}, "gap": 3.13}, "HSE06": {"top": {"ionisation_energy": 6.19, "electron_affinity": 4.07}, "bottom": {"ionisation_energy": 6.19, "electron_affinity": 4.07}, "gap": 2.12}}, "the_crystal's_edges": {"r²SCAN+rVV10": {"top": {"ionisation_energy": 6.86, "electron_affinity": 4.67}, "bottom": {"ionisation_energy": 6.86, "electron_affinity": 4.67}, "gap": 2.19}, "one-shot HSE06": {"top": {"ionisation_energy": 7.42, "electron_affinity": 2.97}, "bottom": {"ionisation_energy": 7.42, "electron_affinity": 2.97}, "gap": 4.46}, "HSE06": {"top": {"ionisation_energy": 7.64, "electron_affinity": 4.13}, "bottom": {"ionisation_energy": 7.63, "electron_affinity": 4.13}, "gap": 3.51}}, "change_in_the_crystal's_ionisation_energy_from_the_bare_film_as_the_faces'_mean": {"r²SCAN+rVV10": -0.71, "one-shot HSE06": -0.71, "HSE06": -0.66, "methods_agree_on_the_sign": "yes"}}, "r²SCAN+rVV10_structure": {"about": "Coordinations are Hoppe's effective ones, with their weighted bond lengths. An anion's charge is Bader's, with its hydrogens'. A face's anions are those down to 1.2 Å under its outer layer of cations.", "space_group_within_0.05_A": "Pc", "its_cut_leaves_two_like_faces": true, "the_crystal": {"coordination": 8.0, "bond_A": 2.35, "bader_charge_e": 2.38, "anions": ["8 O on 4 cations at 2.35 Å, -1.19 e"]}, "layers_of_cations_from_the_top": {"coordination": [5.6, 7.7, 7.9, 7.9, 7.7, 5.6], "bond_A": [2.278, 2.342, 2.347, 2.347, 2.342, 2.278], "bader_charge_e": [2.28, 2.38, 2.38, 2.38, 2.38, 2.28]}, "spacings_between_them_A": [2.714, 2.719, 2.716, 2.719, 2.714], "their_changes_from_the_crystal's_percent": [0.0, 0.2, 0.1, 0.2, 0.0], "each_face's_anions_and_any_foreign_ones_inside": {"top": ["1 NH on 2 cations at 2.30 Å, -1.01 e", "1 O on 2 cations at 2.16 Å, -1.14 e", "2 O on 4 cations at 2.36 Å, -1.23 e"], "bottom": ["1 NH on 2 cations at 2.30 Å, -1.01 e", "1 O on 2 cations at 2.16 Å, -1.14 e", "2 O on 4 cations at 2.36 Å, -1.23 e"]}, "cell_A": [[5.427, 0.0, 0.0], [0.0, 5.427, 0.0], [0.0, 0.0, 32.0]], "fractional_positions": {"H": "0.6910 0.3111 0.7806; 0.6887 0.8117 0.2194", "N": "0.7092 0.2930 0.7487; 0.7070 0.7933 0.2513", "O": "0.2192 0.7830 0.7454; 0.2473 0.2512 0.6757; 0.7509 0.7548 0.6757; 0.7504 0.2516 0.6657; 0.2522 0.7499 0.6644; 0.2504 0.2514 0.5878; 0.7502 0.7512 0.5877; 0.7504 0.2512 0.5824; 0.2502 0.7514 0.5819; 0.2499 0.2511 0.5022; 0.7499 0.7511 0.5020; 0.7499 0.2512 0.4980; 0.2499 0.7512 0.4978; 0.2495 0.2512 0.4180; 0.7497 0.7510 0.4175; 0.7494 0.2510 0.4123; 0.2496 0.7512 0.4122; 0.2510 0.2495 0.3355; 0.7491 0.7512 0.3343; 0.7496 0.2545 0.3243; 0.2459 0.7508 0.3243; 0.2172 0.2831 0.2545", "Ce": "0.0019 0.5121 0.7122; 0.4901 0.0003 0.7122; 0.9985 0.0034 0.6274; 0.5018 0.5000 0.6274; 0.4997 0.0007 0.5424; 0.0005 0.5019 0.5424; 0.0001 0.0017 0.4575; 0.4993 0.5005 0.4575; 0.5007 0.9997 0.3726; 0.9975 0.5032 0.3726; 0.0005 0.0118 0.2877; 0.4887 0.4999 0.2877"}}, "run_times": ["a crystal's r²SCAN+rVV10 relaxation in VASP, with steps from PET-MAD (12 atoms): 352 s on 16 vCPUs (AMD EPYC).", "a search of the faces with the learned potential PET-MAD, 5 runs (36 to 38 atoms): 152 to 826 s each on 16 vCPUs (AMD EPYC, Intel Xeon).", "a film's r²SCAN+rVV10 relaxation in VASP, with steps from PET-MAD, 8 runs (36 to 38 atoms): 1,110 to 2,152 s each on 16 vCPUs (AMD EPYC, Intel Xeon).", "relaxations with the learned potential PET-MAD, 2 runs (36 to 38 atoms): 25 to 37 s each on 8 vCPUs (AMD EPYC).", "a film's single points in VASP, in r²SCAN+rVV10, r²SCAN, PBEsol and the LDA, with Bader's charges by critic2, 2 runs (36 to 38 atoms): 908 to 1,073 s each on 16 vCPUs (AMD EPYC, Intel Xeon).", "a film's one-shot HSE06 single point in VASP, after one in r²SCAN+rVV10, 2 runs (36 to 38 atoms): 349 to 458 s each on 16 vCPUs (Intel Xeon).", "a film's HSE06 single point in VASP, after one in r²SCAN+rVV10, 2 runs (36 to 38 atoms): 1,993 to 5,948 s each on 32 vCPUs (AMD EPYC).", "a crystal's single points in VASP, in r²SCAN+rVV10, r²SCAN, PBEsol and the LDA, with Bader's charges by critic2 (12 atoms): 243 s on 8 vCPUs (AMD EPYC).", "a crystal's one-shot HSE06 single point in VASP, after one in r²SCAN+rVV10, 2 runs (12 atoms): 156 to 158 s each on 8 vCPUs (AMD EPYC).", "a crystal's HSE06 single point in VASP, after one in r²SCAN+rVV10 (12 atoms): 1,001 s on 16 vCPUs (AMD EPYC).", "a crystal's single points in VASP, in r²SCAN+rVV10, r²SCAN, PBEsol and the LDA, with Bader's charges by critic2 (12 atoms): 230 s on 16 vCPUs (AMD EPYC).", "a crystal's HSE06 single point in VASP, after one in r²SCAN+rVV10 (12 atoms): 1,043 s on 32 vCPUs (AMD EPYC).", "a molecule's r²SCAN+rVV10 relaxation in VASP, and its single points in the other functionals, 2 runs (3 to 4 atoms): 344 to 457 s each on 16 vCPUs (AMD EPYC, Intel Xeon)."]}